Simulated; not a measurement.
{"formula": "BaMn3Fe3O11", "space_group": "Cmcm", "property": "effective masses", "method": {"name": "r²SCAN+U without spin–orbit coupling or phonons, as the bare bands' conductivity masses, averaged over each edge's carriers at 300 K", "program": "The DFT code and BoltzTraP2 26.3.1"}, "notes": ["A carrier's mass is the harmonic mean over directions.", "The distance to the next band is the least at one k-point, among the states within 0.1 eV of the edge.", "A density-of-states mass is that of one band with both spins which would hold as many carriers.", "The moments are held in their order, which a real crystal may have lost at 300 K. Another order, even of nearly the same energy, can halve or double a heavy mass.", "Values are capped at 50 mₑ. A heavier mass is only rough, and the interpolation's noise can make it far too light.", "These masses can depend strongly on the U, and with the same U two codes differed by a quarter in one of our tests. Real carriers in such a crystal may hop as small polarons, which are left out.", "Coordinates of k are in the reciprocal axes of the conventional cell.", "The remaining notes are on the crystal's structure and ground state.", "In our tests on oxides, the gap in r²SCAN with a U missed measured ones by 0.5 eV on average, and was about as often too wide as too narrow.", "r²SCAN+U can choose the wrong magnetic order, or give one to a crystal that really has none."], "caution": "Some of these results are doubtful; see the notes after them.", "structure": {"cell": {"a": 5.744, "b": 10.237, "c": 13.212}, "sites": [["Ba", "4c", 0, 0.1639, 0.25], ["Mn", "4a", 0, 0, 0], ["Mn", "8d", 0.25, 0.25, 0], ["Fe", "4c", 0, 0.8278, 0.25], ["Fe", "8f", 0, 0.4986, 0.6442], ["O", "4c", 0, 0.646, 0.25], ["O", "8f", 0, 0.1847, 0.5833], ["O", "8f", 0, 0.3209, 0.0779], ["O", "8g", 0.2297, 0.4254, 0.25], ["O", "16h", 0.237, 0.0911, 0.0741]], "relaxed_in": "r²SCAN+U (U = 1.7 eV on Mn and 2.5 eV on Fe)", "starting_structure": "a calculated one from the Materials Project"}, "values": {"electron_mass_mₑ": 3.6, "electron_masses_by_direction_mₑ": {"along a": 3.1, "along b": 3.9, "along c": 4.0}, "electron_density_of_states_mass_mₑ": 2.4, "effective_density_of_conduction_states_at_300_K_per_cm3": 9.1e+19, "conduction_bottom_at": "zone-boundary point k = (0, 1, 0)", "distance_to_the_next_conduction_band_of_its_spin_eV": 0.0, "distance_to_the_conduction_bottom_of_the_other_spin_eV": 0.51, "hole_mass_mₑ": 3.3, "hole_masses_by_direction_mₑ": {"along b": 1.4, "along a": 5.1, "along c": "over 50"}, "hole_density_of_states_mass_mₑ": 3.6, "effective_density_of_valence_states_at_300_K_per_cm3": 1.7e+20, "valence_top_at": "Γ", "distance_to_the_next_valence_band_of_its_spin_eV": 0.0, "distance_to_the_valence_top_of_the_other_spin_eV": 1.02}, "ground_state": {"method": "r²SCAN+U", "program": "dft", "energy_above_hull_meV_per_atom": 0, "magnetic_order": "ferrimagnetic"}, "notes_on_the_results": {"notes": ["Holes, whose edge lies at Γ: 1.42 mₑ along b, 5.11 along a and 110 along c, with a harmonic mean of 3.29. Their density-of-states mass, that of one band with both spins which would hold as many carriers as all their valleys do, is 3.62 mₑ. At the edge's own wavevector, the next band of its spin lies 0.02 eV lower. Among the states within 0.1 eV of the edge, that vertical distance falls to zero. The other spin's edge lies about 1.02 eV lower.", "The gap of these bands, 0.87 eV, is well under HSE06's, 2.02, but HSE06 can overstate the gaps of such compounds, so either may be the nearer.", "The remaining notes are on the crystal's structure and ground state.", "The crystal's relaxation began in space group Cmc2_1 with 36 atoms in the primitive cell, and ended within 0.03 Å of the higher symmetry of space group Cmcm."], "on_the_method": {"known_error": "We have no test on magnets or on bands as narrow as its electrons' and holes', whose masses depend strongly on the functional and the U, and whose real carriers often hop as small polarons."}}, "run_times": {"this_property": ["r²SCAN+U single point with band energies, 5 runs (36 atoms, 147 k-points, spin-polarised): from 83 s (bands at 34 k-points) to 8.7 min (bands at 320 k-points) on 16 vCPUs (AMD EPYC), summing to 22 min.", "BoltzTraP2, band interpolation and Boltzmann transport (36 atoms, 10 bands, 297 irreducible k-points): 7 s on 4 vCPUs (AMD EPYC).", "Together these used 6.0 vCPU-hours."]}}